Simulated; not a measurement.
{"formula": "SbTeCl", "space_group": "P3m1", "property": "refractive index and optical absorption", "method": {"name": "r²SCAN+rVV10 by independent particles, moved to HSE06's gap, without excitons, local fields, phonons or spin–orbit coupling", "program": "dft", "known_error": "In our tests on 54 crystals with direct gaps over 1.2 eV, it missed the refractive index measured below the gap by 3% on average, while Abbe numbers were about a quarter too high, and absorption near the edge was often only half the measured."}, "notes": ["Local fields would lower the index and the absorption most for light polarised perpendicular to its layers. In our tests on four layered semiconductors, that index less the one within the layers was 0.2 to 0.6 too high, so a large birefringence may be half the real one, and a small one many times too small or of the wrong sign. If p, d or f levels of Sb and Te form a band edge, spin–orbit coupling mixes them, which can brighten a weak or forbidden transition, though not one that parity forbids, and can shrink the spread between polarisations.", "The onsets share the error of HSE06's gap. In our tests on 150 semiconductors to which it gave 1 to 4 eV, HSE06 missed the measured gap by 0.3 eV on average, and was up to about 1 eV too narrow in ionic ones.", "The remaining notes are on the crystal's structure and ground state.", "The gap in r²SCAN+rVV10 is typically 20 to 30% too narrow, by our tests.", "With spin–orbit coupling a gap in r²SCAN+rVV10 is usually too narrow, so it needn't be nearer the real one than the gap without."], "caution": "Some of these results are doubtful; see the notes after them.", "values": {"refractive_index_at_long_wavelengths": 3.2, "electronic_permittivity": 10.2, "refractive_index_at_589_nm": 4.07, "refractive_index_at_589_nm_by_polarisation": {"across c": 4.31, "along c": 3.53}, "birefringence_at_long_wavelengths": 0.371, "birefringence_at_589_nm": 0.778, "abbe_number": null, "onset_of_direct_absorption_at_1_per_μm_eV": 1.92, "onset_above_band_gap_eV": 0.39, "onset_of_direct_absorption_at_10_per_μm_eV": 2.3, "direct_absorption_at_589_nm_per_μm": 2.7, "efficiency_of_an_ideal_solar_cell_0.5_μm_thick_by_direct_absorption_percent": 22.0}, "structure": {"cell": {"a": 4.148, "c": 6.27}, "sites": [["Sb", "1a", 0, 0, 0], ["Te", "1b", "1/3", "2/3", 0.2738], ["Cl", "1c", "2/3", "1/3", 0.7315]], "relaxed_in": "r²SCAN+rVV10", "starting_structure": "a calculated one, made by putting other elements into a structure from the Materials Project or the Crystallography Open Database and relaxing it with the learned potential PET-OMat"}, "ground_state": {"method": "r²SCAN+rVV10", "program": "dft", "energy_above_hull_meV_per_atom": 4, "magnetic_order": "none"}, "notes_on_the_results": {"notes": ["Every transition is moved up by 0.32 eV, which makes the least direct gap 1.53 eV, as in HSE06. That is also its band gap.", "The transition across r²SCAN+rVV10's least direct gap, at A, is weak: its Kane energy 2|p|²/m is 0.72 eV, as a mean over polarisations (0.00 across c and 2.2 along c). The first transition at that point whose mean Kane energy is 1 eV or more lies 0.78 eV higher.", "Direct absorption that is under 1 per μm, but can still matter in a thick piece, begins at the least direct gap of 1.53 eV.", "Some polarisation reaches 1 per μm at 1.66 eV, and at 2.00 eV all of them do, a spread of 0.34 eV. By axis, it is first reached at 2.00 eV across c and 1.66 eV along c.", "Up to 9 eV, the mean ε₂, smoothed by 0.1 eV, has peaks of 19 at 3.9 eV and 2.4 at 8.0 eV.", "Light of 589 nm lies above the direct gap, so the index there is the real part of a complex one, which we haven't tested and which can change fast with the wavelength. The mean index rises by 0.5365 from 656 to 486 nm, for an Abbe number of 5.7, which doesn't count, since the crystal absorbs at or near those wavelengths.", "Sunlight (AM1.5G) offers 28.1 mA/cm² above the band gap of 1.53 eV, of which a film 500 nm thick on a mirror, with no reflection at its front, absorbs 19.7. With only the radiative loss of a perfect absorber with that gap, a film's efficiency would be 22.0%.", "Spin–orbit coupling, which is left out, narrows the least direct gap by 0.27 eV, and may move the onsets by as much. The absorption at 589 nm could then be much stronger. A solar cell's efficiency could be far from this one."]}, "run_times": {"this_property": ["HSE06 single point with band energies (3 atoms, 240 k-points, bands at 5 k-points): 25 s on 16 vCPUs (AMD EPYC).", "r²SCAN+rVV10 single point with independent-particle optics (3 atoms, 240 k-points, 37 bands, k·p interpolation between the k-points): 24 s on 4 vCPUs (Intel Xeon).", "r²SCAN+rVV10 single point with independent-particle optics (3 atoms, 240 k-points, 1 k-point for the optics, 6 empty bands): 15 s on 4 vCPUs (Intel Xeon).", "Together these used 9.3 vCPU-minutes."]}}